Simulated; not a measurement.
{"material": "amorphous SiO₂/largely crystalline HfO₂ with an oxide layer of 50% Ca and 50% La, at 3.6×10¹⁴ cations/cm²", "family": "thinner and thicker dipole layers between amorphous silica and largely crystalline hafnia", "design": {"dopant": "Ca", "codopant": "La", "share": 50, "cations": 4}, "added_cations_1e14_per_cm2": {"Ca": 1.81, "La": 1.81}, "method": "Learned potentials made this structure. NEP89 quenched the two films, and PET-MAD relaxed them, and then, with every mass set to 25 u, melted the middle of the stack at 5000 K, held it at 3200 K for 4.5 ps, cooled it to 1400 K in 9 ps and then to 100 K, and relaxed it. r²SCAN at 500 eV (PAW, Γ point, dipole correction) then relaxed it for up to 12 steps, towards 0.12 eV/Å. Atoms tagged 0 stayed where the potentials put them, and those tagged 2 moved as one body. The undoped stacks' and crystalline oxides' values were calculated beforehand in the DFT code, with the same PAW files. A threshold shift is the vacuum step of a blank, which is the same stack with a layer of HfO₂, less this stack's. The blank's layer has as many cations as this one. What HSE06 adds to the blank is taken from a blank with eight. No cell was tested for whether bonds still join the silica to the hafnia.", "check_against_measurements": "At this dose the method failed its check. With La, Al and Y, mean shifts from the blank were 0.165 V off, where predicting no shift gives 0.166, though the three came out in the measured order. From the stack with no layer, which wasn't the check's zero, they were 0.05 V off. The measured values were interpolated or scaled from other doses, and the other elements and quantities are unchecked at this one. No measured shift was compared for Ca. Measured with La alone, in other stacks: −55 mV for each 10¹⁴/cm² (Suarez-Segovia et al., IEEE Electron Device Letters), and −0.35 V from a cap of unknown dose (Sato et al., VLSI Symposium 2008).", "limits": "There is no silicon channel, gate metal or fixed charge, and the layer was put at the interface by hand. The potentials have no explicit long-range electrostatics. PET-MAD's energies favour large dipoles more than r²SCAN's do, so it probably exaggerates differences between layers. The slab's free faces can set its gap. The melt's height is fixed by an assumed volume for each oxide, which the added thickness mostly repeats.", "note": "This is one small glass. Its step scatters from glass to glass by 0.6 to 1.2 V, depending on the layer, so only the mean of many is a prediction. A state's shares are as the DFT code divides it among the atoms, and another division would give other shares.", "zero_of_the_shifts": "The blank only adds HfO₂ to HfO₂, which should shift nothing, yet its vacuum step lies 0.21 ± 0.05 V from that of the stack with no layer, for an unknown cause. So the zero of these shifts is unsure by about that much, and those from the blank were mostly more negative than the measured ones.", "threshold_shift_of_all_cells_V": {"mean": -0.35, "standard_error": 0.078, "cells": 127, "mean_from_the_stack_with_no_layer": -0.136}, "r2SCAN": {"vacuum_step_hafnia_less_silica_eV": -1.348, "slab_gap_eV": 4.152, "highest_filled_state_shares": {"Si": 0.02, "O": 0.94, "Hf": 0.03, "Ca": 0.01, "La": 0.01}, "lowest_empty_state_shares": {"Si": 0.0, "O": 0.39, "Hf": 0.61, "Ca": 0.0, "La": 0.0}, "threshold_shift_V": 0.417, "largest_force_left_eV_per_angstrom": 0.275, "dopants": {"Ca": {"effective_coordination_number": 5.22, "oxygen_bond_angstrom": 2.381, "share_of_its_oxygens_on_Si": 0.45, "share_of_its_oxygens_on_Hf": 0.55}, "La": {"effective_coordination_number": 4.56, "oxygen_bond_angstrom": 2.395, "share_of_its_oxygens_on_Si": 0.4, "share_of_its_oxygens_on_Hf": 0.6}}, "Si_O_Si_bridges": 45, "oxygens_on_one_Si": 6, "O_O_bonds": 0}, "structure_from_the_learned_potentials": {"cell_angstrom": [10.5, 10.5, 27.0], "elements": "Si O Si O O Si Si O Si O O O O Si O Si O O O O Si O Si O O Si Si Si O O O O Si O O Si O O O Si O O O Si O Si O O O O O O O Si Si O O O O O O O Si Si Si O Si O O Si O O O Hf O O O Hf Hf O Hf O O O O O O O O O O Hf O O O Hf O O O Hf O O O O O Hf O O O Hf O Hf O Hf Hf O Hf O O O O O Hf Hf O Hf Hf O O O Hf O Hf Hf O O Hf O O O Hf O Hf Hf O Ca O Ca O O La La O", "tags": "000011000110111111111010000111101010110101001101010011001110000000001100122111212212122122211111112122112221221221221211122211112212211221222111111111111", "positions_angstrom": [[4.75, 7.036, 8.359], [2.42, 5.132, 5.614], [0.911, 1.338, 5.878], [9.968, 1.146, 5.109], [8.76, 1.945, 11.386], [7.42, 5.786, 9.044], [4.015, 5.354, 5.991], [6.361, 6.863, 8.569], [9.177, 10.267, 5.542], [10.254, 8.447, 9.399], [6.639, 0.548, 12.054], [8.077, 5.046, 7.712], [1.65, 6.119, 16.127], [3.566, 0.656, 10.317], [6.512, 4.787, 9.984], [0.858, 8.417, 12.336], [2.314, 4.053, 10.393], [9.921, 7.678, 11.888], [4.497, 0.899, 9.054], [2.301, 8.55, 9.029], [1.273, 4.507, 9.205], [4.184, 5.686, 7.6], [3.146, 8.316, 10.385], [8.884, 2.545, 7.824], [4.571, 6.675, 5.203], [6.017, 2.934, 5.966], [1.333, 4.062, 6.207], [7.768, 0.631, 10.882], [2.144, 7.787, 11.532], [8.281, 9.525, 10.782], [3.896, 9.663, 10.929], [9.097, 10.41, 7.182], [9.594, 3.461, 11.274], [2.568, 8.235, 5.222], [2.055, 0.521, 9.751], [8.727, 3.839, 6.851], [1.156, 8.106, 13.874], [7.088, 1.053, 9.454], [7.56, 3.459, 5.762], [9.109, 8.133, 10.489], [10.188, 4.301, 6.214], [8.394, 4.548, 11.489], [1.618, 2.688, 5.372], [0.97, 7.788, 8.575], [1.099, 6.148, 8.925], [0.738, 0.63, 10.653], [4.386, 8.223, 7.299], [0.598, 9.937, 11.746], [6.209, 0.022, 7.218], [9.98, 0.725, 9.606], [0.701, 8.116, 7.04], [10.209, 9.089, 5.022], [10.337, 3.891, 9.826], [2.384, 2.992, 11.676], [6.171, 10.5, 5.588], [0.667, 1.459, 7.478], [8.398, 6.779, 9.939], [3.592, 1.892, 11.352], [4.238, 7.232, 9.897], [5.818, 1.536, 5.127], [7.659, 10.104, 5.012], [1.819, 3.884, 7.728], [4.148, 8.184, 5.676], [5.887, 1.155, 8.328], [1.2, 8.951, 5.736], [4.926, 4.071, 5.574], [9.696, 1.158, 8.068], [5.078, 9.391, 5.087], [0.976, 2.008, 11.502], [6.773, 4.713, 11.607], [1.77, 10.483, 5.748], [5.759, 2.565, 7.537], [4.263, 7.757, 17.399], [4.309, 2.525, 21.563], [0.309, 9.528, 19.975], [6.731, 4.327, 18.395], [4.775, 1.608, 14.553], [5.309, 9.489, 17.816], [6.975, 7.775, 20.461], [1.876, 2.525, 16.064], [4.312, 6.024, 21.562], [3.166, 0.776, 21.985], [9.197, 6.375, 17.016], [5.608, 7.773, 21.933], [1.871, 9.564, 16.339], [0.311, 6.027, 19.975], [5.56, 9.527, 19.977], [6.197, 3.46, 12.447], [0.356, 4.275, 21.93], [8.085, 2.525, 20.172], [8.088, 6.025, 20.17], [6.425, 1.828, 13.549], [6.708, 7.8, 18.323], [1.784, 0.747, 14.022], [1.701, 4.308, 18.385], [5.307, 6.001, 17.833], [1.519, 0.77, 18.41], [4.442, 4.219, 17.23], [8.416, 4.275, 21.983], [0.533, 5.875, 17.755], [5.557, 2.526, 19.976], [3.168, 7.776, 21.984], [10.374, 3.904, 12.609], [1.154, 7.785, 18.322], [0.306, 2.524, 19.972], [9.561, 2.524, 21.56], [3.165, 4.276, 21.988], [4.376, 0.8, 17.318], [5.607, 4.274, 21.932], [9.564, 9.524, 21.563], [9.151, 9.334, 17.006], [9.56, 6.024, 21.56], [0.359, 0.776, 21.932], [8.103, 4.464, 16.638], [1.724, 4.275, 20.459], [2.838, 9.526, 20.173], [3.162, 0.588, 15.323], [5.56, 6.024, 19.975], [6.592, 9.526, 16.272], [8.694, 4.2, 14.85], [9.849, 4.017, 17.527], [8.418, 0.777, 21.987], [4.311, 9.525, 21.562], [6.974, 0.775, 20.462], [3.942, 6.571, 14.599], [0.513, 9.633, 17.769], [7.873, 7.796, 16.507], [7.014, 2.589, 16.534], [2.835, 2.526, 20.174], [2.838, 6.024, 20.173], [5.48, 2.553, 17.826], [5.608, 0.777, 21.934], [1.724, 0.774, 20.458], [2.557, 7.821, 15.345], [2.481, 3.539, 13.154], [8.086, 9.526, 20.179], [1.726, 7.775, 20.459], [6.802, 0.716, 18.321], [8.417, 7.772, 21.987], [0.358, 7.776, 21.931], [6.974, 4.275, 20.459], [9.869, 1.297, 16.895], [7.993, 0.675, 16.534], [0.783, 2.562, 17.741], [6.566, 6.082, 12.43], [3.122, 4.418, 15.163], [6.62, 6.016, 16.349], [8.97, 5.868, 13.38], [8.023, 1.124, 14.579], [3.946, 9.284, 14.786], [5.671, 7.77, 13.768], [0.192, 2.259, 14.196], [7.829, 7.629, 14.555]]}, "structure_after_r2SCAN": {"cell_angstrom": [10.5, 10.5, 27.0], "elements": "Si O Si O O Si Si O Si O O O O Si O Si O O O O Si O Si O O Si Si Si O O O O Si O O Si O O O Si O O O Si O Si O O O O O O O Si Si O O O O O O O Si Si Si O Si O O Si O O O Hf O O O Hf Hf O Hf O O O O O O O O O O Hf O O O Hf O O O Hf O O O O O Hf O O O Hf O Hf O Hf Hf O Hf O O O O O Hf Hf O Hf Hf O O O Hf O Hf Hf O O Hf O O O Hf O Hf Hf O Ca O Ca O O La La O", "tags": "000011000110111111111010000111101010110101001101010011001110000000001100122111212212122122211111112122112221221221221211122211112212211221222111111111111", "positions_angstrom": [[4.75, 7.036, 8.359], [2.42, 5.132, 5.614], [0.911, 1.338, 5.878], [9.968, 1.146, 5.109], [8.799, 1.919, 11.328], [7.416, 5.782, 9.016], [4.015, 5.354, 5.991], [6.361, 6.863, 8.569], [9.177, 10.267, 5.542], [10.263, 8.478, 9.39], [6.718, 0.684, 12.225], [8.077, 5.046, 7.712], [1.931, 6.037, 15.673], [3.572, 0.615, 10.234], [6.43, 4.747, 9.817], [0.836, 8.455, 12.302], [2.353, 4.12, 10.298], [9.925, 7.684, 11.833], [4.456, 0.82, 8.937], [2.332, 8.522, 8.967], [1.262, 4.533, 9.161], [4.184, 5.686, 7.6], [3.145, 8.319, 10.339], [8.884, 2.545, 7.824], [4.571, 6.675, 5.203], [6.017, 2.934, 5.966], [1.333, 4.062, 6.207], [7.71, 0.648, 10.956], [2.093, 7.839, 11.446], [8.204, 9.51, 10.788], [3.945, 9.643, 10.888], [9.097, 10.41, 7.182], [9.566, 3.43, 11.178], [2.568, 8.235, 5.222], [2.05, 0.403, 9.728], [8.727, 3.839, 6.851], [1.224, 8.176, 13.811], [7.016, 1.049, 9.517], [7.56, 3.459, 5.762], [9.092, 8.157, 10.454], [10.188, 4.301, 6.214], [8.318, 4.462, 11.263], [1.618, 2.688, 5.372], [0.97, 7.788, 8.575], [1.072, 6.16, 8.901], [0.729, 0.604, 10.594], [4.386, 8.223, 7.299], [0.502, 9.981, 11.741], [6.209, 0.022, 7.218], [9.97, 0.688, 9.577], [0.701, 8.116, 7.04], [10.209, 9.089, 5.022], [10.35, 3.895, 9.766], [2.425, 2.994, 11.488], [6.171, 10.5, 5.588], [0.667, 1.459, 7.478], [8.403, 6.786, 9.908], [3.613, 1.911, 11.172], [4.242, 7.22, 9.902], [5.818, 1.536, 5.127], [7.659, 10.104, 5.012], [1.819, 3.884, 7.728], [4.148, 8.184, 5.676], [5.887, 1.155, 8.328], [1.2, 8.951, 5.736], [4.926, 4.071, 5.574], [9.696, 1.158, 8.068], [5.078, 9.391, 5.087], [0.994, 2.048, 11.322], [6.686, 4.664, 11.425], [1.77, 10.483, 5.748], [5.759, 2.565, 7.537], [4.33, 7.68, 16.923], [4.438, 2.476, 21.031], [0.438, 9.479, 19.443], [6.935, 4.25, 17.84], [5.008, 1.987, 14.631], [5.434, 9.43, 17.301], [7.104, 7.726, 19.928], [2.102, 2.359, 15.675], [4.441, 5.974, 21.03], [3.295, 0.726, 21.453], [9.341, 6.203, 16.303], [5.737, 7.724, 21.401], [2.086, 9.66, 15.927], [0.44, 5.978, 19.442], [5.689, 9.478, 19.444], [6.036, 3.439, 12.215], [0.486, 4.226, 21.398], [8.214, 2.476, 19.639], [8.217, 5.976, 19.638], [6.768, 2.237, 13.671], [6.816, 7.735, 17.806], [2.143, 0.746, 13.533], [1.75, 4.277, 17.867], [5.431, 5.957, 17.344], [1.74, 0.739, 17.932], [4.589, 4.183, 16.805], [8.545, 4.226, 21.45], [0.678, 5.84, 17.15], [5.686, 2.477, 19.444], [3.297, 7.727, 21.452], [10.27, 3.872, 12.557], [1.289, 7.723, 17.735], [0.435, 2.475, 19.44], [9.69, 2.475, 21.027], [3.294, 4.226, 21.455], [4.472, 0.708, 17.007], [5.736, 4.225, 21.4], [9.693, 9.475, 21.031], [9.329, 9.153, 16.492], [9.69, 5.975, 21.028], [0.488, 0.727, 21.4], [8.136, 4.355, 16.12], [1.853, 4.226, 19.927], [2.967, 9.477, 19.64], [3.374, 0.684, 14.979], [5.689, 5.975, 19.443], [6.762, 9.466, 15.797], [7.951, 3.953, 14.21], [10.046, 3.822, 16.546], [8.547, 0.728, 21.455], [4.44, 9.476, 21.029], [7.103, 0.726, 19.929], [4.14, 6.716, 14.148], [0.662, 9.65, 17.27], [7.994, 7.702, 15.995], [7.197, 2.413, 16.066], [2.964, 2.477, 19.642], [2.968, 5.975, 19.641], [5.569, 2.432, 17.254], [5.737, 0.728, 21.402], [1.853, 0.725, 19.926], [2.843, 7.84, 15.124], [2.461, 3.545, 12.954], [8.215, 9.476, 19.647], [1.855, 7.726, 19.926], [6.931, 0.636, 17.827], [8.546, 7.723, 21.454], [0.488, 7.727, 21.399], [7.103, 4.226, 19.926], [10.095, 1.039, 16.64], [8.23, 0.485, 16.138], [0.938, 2.498, 17.274], [6.58, 6.08, 12.176], [3.438, 4.443, 14.691], [6.741, 5.96, 15.874], [8.865, 5.829, 13.044], [8.469, 1.089, 14.29], [4.234, 9.37, 14.567], [5.778, 8.039, 13.198], [0.372, 2.046, 13.892], [7.9, 7.664, 14.069]]}, "run_times": ["melt and quench of 2 cells with the learned potential PET-MAD, 64 runs (153 atoms): 2,078 to 5,791 s each on 4 vCPUs (AMD EPYC, Intel Xeon).", "r²SCAN relaxation, 127 runs (153 atoms): 92 to 796 s each on 16 vCPUs (AMD EPYC, Intel Xeon).", "HSE06 single point, 4 runs (153 atoms): 467 to 1,190 s each on 16 vCPUs (AMD EPYC, Intel Xeon)."]}